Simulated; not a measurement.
{"formula": "Sc4AsSe3", "space_group": "I4/mmm", "property": "relaxed structure and formation energy", "method": {"name": "r²SCAN", "program": "dft", "known_error": "On compounds other than oxides and halides in our tests, it missed measured formation enthalpies by 0.06 eV per atom and volumes by 1.6% on average. Its competing phases and elements may have used one too. Put on one zero, their energies agreed within 0.13 meV per atom in nine of ten, but about one magnetic run in fifty ended in another state."}, "notes": ["A learned potential took the relaxation's first steps, and DFT finished it. No distortion of lower symmetry was looked for, except any that an order of spins or orbitals brings, so the crystal may be unstable against one.", "The hull is built from a list of measured and predicted phases of these elements, in the same method. Most of those were relaxed by a learned potential and then loosely by DFT, which in a few left the potential's cell as it was.", "In our tests the cohesive energies of 22 transition metals missed by 0.4 eV per atom on average, and a compound carries its elements' errors in proportion.", "The states at the Fermi level are averaged over about 0.1 eV.", "A label such as Sc1 counts that element's sites, in the structure's order.", "The formation energy is relative to hcp Sc (ferromagnetic in r²SCAN, unlike the real metal; the moments lower it by about 40 meV per atom), black As (not its usual form) and trigonal Se."], "structure": {"cell": {"a": 5.459, "c": 10.963}, "sites": [["Sc", "4c", 0, 0.5, 0], ["Sc", "4e", 0, 0, 0.2395], ["As", "2a", 0, 0, 0], ["Se", "2b", 0, 0, 0.5], ["Se", "4d", 0, 0.5, 0.25]], "relaxed_in": "r²SCAN", "before_relaxation": {"source": "a calculated one, made by putting other elements into a structure from the Materials Project or the Crystallography Open Database and relaxing it with the learned potential PET-OMat", "space_group": "I4/mmm", "cell": {"a": 5.477, "c": 11.007}, "sites": [["Sc", "4c", 0, 0.5, 0], ["Sc", "4e", 0, 0, 0.2407], ["As", "2a", 0, 0, 0], ["Se", "2b", 0, 0, 0.5], ["Se", "4d", 0, 0.5, 0.25]]}}, "values": {"formation_energy_eV_per_atom": -1.79, "energy_above_hull_meV_per_atom": 11, "cohesive_energy_eV_per_atom": 5.11, "band_gap_eV": 0.0, "states_at_fermi_level_per_eV_per_atom": 0.45, "unenhanced_sommerfeld_coefficient_mJ_per_K2_per_mol_of_atoms": 1.07, "density_g_per_cm3": 5.0, "volume_Å3_per_atom": 20.42, "magnetic_order": "none", "dimensions_of_bonding": 3, "is_polar": false, "nearest_neighbours_Å": {"Sc–As": 2.63, "Sc–Se": 2.73}, "neighbours": {"Sc1": "2 As at 2.73 Å and 4 Se (2 at 2.73 and 2 at 2.74 Å) [ScAs₂Se₄ octahedron]", "Sc2": "1 As at 2.63 Å and 5 Se (4 at 2.73 and 1 at 2.86 Å) [ScAsSe₅ octahedron]", "As": "6 Sc (2 at 2.63 and 4 at 2.73 Å)", "Se1": "6 Sc (4 at 2.73 and 2 at 2.86 Å)", "Se2": "6 Sc (4 at 2.73 and 2 at 2.74 Å)"}, "shortest_distances_of_other_pairs_Å": {"Sc–Sc": 3.79}, "lowest_mixture_of_other_formulas": [{"formula": "ScSe", "space_group": "P6_3/mmc", "share_of_atoms": 0.5, "formation_energy_eV_per_atom": -1.836, "structure_is_by_analogy": true}, {"formula": "Sc2AsSe", "space_group": "P6_3/mmc", "share_of_atoms": 0.5, "formation_energy_eV_per_atom": -1.767, "structure_is_from": "Alexandria"}], "energy_above_that_mixture_meV_per_atom": 11}, "notes_on_the_results": {"notes": ["The ScSe in the mixture lies 33 meV per atom below a measured form, which is in space group Fm-3m (COD 1537916).", "Another structure of this formula, one from Alexandria in space group Cmmm, lies 1 meV per atom below the crystal, which counts as a tie, and has nearly the same volume.", "The relaxed crystal is itself among the listed phases, one built by analogy with a form of Y₄AsSe₃.", "No lower state came from starting with parallel spins."]}, "run_times": {"relaxation_and_ground_state": ["The learned potential PET-MAD, first guess at the structure, which DFT may not use (8 atoms): 15 s on 4 vCPUs (AMD EPYC).", "r²SCAN single point, 5 runs (8 atoms): from 7 s (200 k-points, light settings) to 12 s (600 k-points) on 4 vCPUs (AMD EPYC), summing to 51 s.", "r²SCAN relaxation (8 atoms, 245 k-points, 5 steps): 13 s on 4 vCPUs (AMD EPYC).", "r²SCAN single point with band energies (8 atoms, 245 k-points, bands at 153 k-points): 17 s on 4 vCPUs (AMD EPYC).", "Together these used 6.4 vCPU-minutes."]}}